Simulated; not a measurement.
{"series": "Y through sheets with one chalcogen vacancy in the upper face", "what_changes": "the sheet", "about": "These values are gathered from the members' own records, and the series may have further members that aren't given here. A pair of members is compared in the methods that have both. The methods disagree on it if two put it in opposite orders, each by more than any stated margin, and it's otherwise too close to tell if one is within that margin. Signs are counted likewise. A percentage is null where the mean size is within the margin. Agreement between methods doesn't show that they're right.", "quantities": [{"quantity": "the barrier for one neutral atom to pass through, from where it lands on the upper face (0 where it falls into the opening; a low one can hide a deep trap, as it leaves out the energy to get away), in eV", "methods_and_checks": ["Plane-wave PAW DFT in our DFT code, on a neutral, free-standing sheet. r²SCAN+rVV10 (in TaS₂ and NbS₂, rev-vdW-DF2) relaxed the minima and paths, which the learned potential PET-MAD-S 1.6 proposed, and the other functionals are single points at its structures. The barriers are unchecked, as we found no measured one for a metal's passage through a known opening. Against related measurements, mostly on supported sheets or bulk crystals, r²SCAN+rVV10 missed two of our marks. Taking a top under the free atom's energy plus 0.3 eV as passable, it gave 4 of 5 reported outcomes (3 of them inferred with DFT's help), but not the only one that was blocked, Au at bilayer silica. For K on graphene it gave a binding 46% (0.46 eV) stronger, and a height just over 7% lower, than those on graphite, against marks of 25% and 7%. It met our marks on 6 bond lengths in graphene's holes (1.2% off on average; 4 are EXAFS fits of N-doped carbon powders) and on adatoms' sites and magnetism (5 of 6 right, but not Co's site). The search can miss a lower path or minimum. A second one, with other random starts and twice the effort, moved 5 of 58 random cases' barriers by over 0.1 eV: one down by 0.4 eV (53%), and four up by 8 to 14%. Another learned potential led DFT to a barrier over 0.1 eV lower in 2 of 27 (by 4 to 5%), and to such a deeper minimum in 1 of 28 (by 7% of its binding). Cells about twice as large moved 10 barriers by 0.05 eV on average (1.5% of their mean, but 45% of the smallest), and their binding energies by up to 7%, though the cases that depend most on the k-mesh weren't among them. In 4 cases VASP, on the same structures, differed by up to 0.02 eV in the barrier (at most 8%) and up to 0.13 eV in the binding energy (29% of that one)."], "members": [{"member": "monolayer 1H-MoSe₂", "r²SCAN+rVV10": 4.98, "HSE06+rVV10": 4.63, "rev-vdW-DF2": 4.84, "RPBE": 4.97}, {"member": "monolayer 1H-MoS₂", "r²SCAN+rVV10": 7.01, "HSE06+rVV10": 6.57, "rev-vdW-DF2": 6.83, "RPBE": 7.03}, {"member": "monolayer 1H-MoTe₂", "note": "On the way from below the atom meets a trap, out of which it has to climb about 1.0 eV in r²SCAN+rVV10, more than the barrier from that side. The highest hop stays outside the sheet, on one face, so the crossing itself is easier than the barrier.", "r²SCAN+rVV10": 3.88, "HSE06+rVV10": 4.42, "rev-vdW-DF2": 3.73, "RPBE": 3.41}, {"member": "monolayer 1H-NbS₂", "rev-vdW-DF2": 2.77, "r²SCAN+rVV10": 2.89, "RPBE": 2.69}, {"member": "monolayer 1H-TaS₂", "rev-vdW-DF2": 3.38, "r²SCAN+rVV10": 3.41, "RPBE": 3.41}, {"member": "monolayer 1H-WS₂", "r²SCAN+rVV10": 8.06, "HSE06+rVV10": 7.85, "rev-vdW-DF2": 7.94, "RPBE": 8.23}, {"member": "monolayer 1T-HfSe₂", "note": "In r²SCAN+rVV10 the cell's moment is 3 μB at the upper landing and 1 at the top, so the barrier assumes that the spin changes freely on the way. The finer k-mesh moved r²SCAN+rVV10's barrier from 1.93 to 2.39 eV, so it probably depends on the cell's size too. On that mesh the guest leaves a band partly filled, which at this coverage costs an energy that a lone atom wouldn't pay.", "r²SCAN+rVV10": 2.39, "HSE06+rVV10": 2.31, "rev-vdW-DF2": 1.95, "RPBE": 2.07}, {"member": "monolayer 1T-PtSe₂", "note": "On the way from below the atom meets a trap, out of which it has to climb about 1.6 eV in r²SCAN+rVV10, more than the barrier from that side. In r²SCAN+rVV10 the opening holds the atom 2.2 eV more tightly than the perfect sheet does, so getting away costs more than passing.", "r²SCAN+rVV10": 1.72, "HSE06+rVV10": 1.66, "rev-vdW-DF2": 1.65, "RPBE": 1.46}, {"member": "monolayer 1T-PtS₂", "note": "A trap lies on the path, out of which the atom has to climb about 2.1 eV in r²SCAN+rVV10, more than the barrier from above. On the way from below the atom meets a trap, out of which it has to climb about 2.0 eV in r²SCAN+rVV10, more than the barrier from that side.", "r²SCAN+rVV10": 1.7, "HSE06+rVV10": 1.87, "rev-vdW-DF2": 1.47, "RPBE": 1.28}, {"member": "monolayer 1T-SnS₂", "note": "A trap lies on the path, out of which the atom has to climb about 2.6 eV in r²SCAN+rVV10, more than the barrier from above. On the way from below the atom meets a trap, out of which it has to climb about 2.4 eV in r²SCAN+rVV10, more than the barrier from that side.", "r²SCAN+rVV10": 0.71, "HSE06+rVV10": 0.73, "rev-vdW-DF2": 0.53, "RPBE": 0.27}, {"member": "monolayer 1T-TiS₂", "r²SCAN+rVV10": 1.68, "HSE06+rVV10": 1.48, "rev-vdW-DF2": 1.66, "RPBE": 1.73}, {"member": "monolayer GaS", "note": "A trap lies on the path, out of which the atom has to climb about 2.1 eV in r²SCAN+rVV10, more than the barrier from above. On the way from below the atom meets a trap, out of which it has to climb about 1.5 eV in r²SCAN+rVV10, more than the barrier from that side. The highest hop stays outside the sheet, on one face, so the crossing itself is easier than the barrier. In r²SCAN+rVV10 the opening holds the atom 2.5 eV more tightly than the perfect sheet does, so getting away costs more than passing. The finer k-mesh moved r²SCAN+rVV10's binding energy from 3.95 to 4.20 eV, so it probably depends on the cell's size too.", "r²SCAN+rVV10": 1.35, "HSE06+rVV10": 1.34, "rev-vdW-DF2": 1.13, "RPBE": 1.16}, {"member": "monolayer InSe", "note": "A trap lies on the path, out of which the atom has to climb about 1.5 eV in r²SCAN+rVV10, more than the barrier from above. On the way from below the atom meets a trap, out of which it has to climb about 2.0 eV in r²SCAN+rVV10, more than the barrier from that side. The finer k-mesh moved r²SCAN+rVV10's barrier from 0.68 to 0.81 eV, so it probably depends on the cell's size too.", "r²SCAN+rVV10": 0.81, "HSE06+rVV10": 0.75, "rev-vdW-DF2": 0.7, "RPBE": 1.01}], "agreement": {"margin": 0.1, "all methods": {"on_each_member's_sign": {"agree": 13, "disagree": 0}, "on_each_pair's_order": {"agree": 73, "too_close_to_tell": 2}}, "rev-vdW-DF2 against r²SCAN+rVV10": {"on_each_member's_sign": {"agree": 13, "disagree": 0}, "on_each_pair's_order": {"agree": 74, "disagree": 0, "too_close_to_tell": 4}, "mean_difference": -0.155, "mean_absolute_difference_as_percent_of_the_mean_size": 5.0, "mean_absolute_difference_in_changes_between_members_as_percent_of_their_mean_size": 4.4}, "RPBE against r²SCAN+rVV10": {"on_each_member's_sign": {"agree": 13, "disagree": 0}, "on_each_pair's_order": {"agree": 73, "disagree": 0, "too_close_to_tell": 5}, "mean_difference": -0.144, "mean_absolute_difference_as_percent_of_the_mean_size": 6.8, "mean_absolute_difference_in_changes_between_members_as_percent_of_their_mean_size": 10.6}, "HSE06+rVV10 against r²SCAN+rVV10": {"on_each_member's_sign": {"agree": 11, "disagree": 0}, "on_each_pair's_order": {"agree": 51, "disagree": 0, "too_close_to_tell": 4}, "mean_difference": -0.0618, "mean_absolute_difference_as_percent_of_the_mean_size": 6.2, "mean_absolute_difference_in_changes_between_members_as_percent_of_their_mean_size": 10.4}}}, {"quantity": "the atom's binding energy in the deepest minimum that was found at the opening with the sheet's atoms in their places, from the free atom (positive where it binds), in eV", "methods_and_checks": ["Plane-wave PAW DFT in our DFT code, on a neutral, free-standing sheet. r²SCAN+rVV10 (in TaS₂ and NbS₂, rev-vdW-DF2) relaxed the minima and paths, which the learned potential PET-MAD-S 1.6 proposed, and the other functionals are single points at its structures. The barriers are unchecked, as we found no measured one for a metal's passage through a known opening. Against related measurements, mostly on supported sheets or bulk crystals, r²SCAN+rVV10 missed two of our marks. Taking a top under the free atom's energy plus 0.3 eV as passable, it gave 4 of 5 reported outcomes (3 of them inferred with DFT's help), but not the only one that was blocked, Au at bilayer silica. For K on graphene it gave a binding 46% (0.46 eV) stronger, and a height just over 7% lower, than those on graphite, against marks of 25% and 7%. It met our marks on 6 bond lengths in graphene's holes (1.2% off on average; 4 are EXAFS fits of N-doped carbon powders) and on adatoms' sites and magnetism (5 of 6 right, but not Co's site). The search can miss a lower path or minimum. A second one, with other random starts and twice the effort, moved 5 of 58 random cases' barriers by over 0.1 eV: one down by 0.4 eV (53%), and four up by 8 to 14%. Another learned potential led DFT to a barrier over 0.1 eV lower in 2 of 27 (by 4 to 5%), and to such a deeper minimum in 1 of 28 (by 7% of its binding). Cells about twice as large moved 10 barriers by 0.05 eV on average (1.5% of their mean, but 45% of the smallest), and their binding energies by up to 7%, though the cases that depend most on the k-mesh weren't among them. In 4 cases VASP, on the same structures, differed by up to 0.02 eV in the barrier (at most 8%) and up to 0.13 eV in the binding energy (29% of that one)."], "members": [{"member": "monolayer 1H-MoSe₂", "r²SCAN+rVV10": 5.86, "HSE06+rVV10": 6.17, "rev-vdW-DF2": 5.51, "RPBE": 4.73}, {"member": "monolayer 1H-MoS₂", "r²SCAN+rVV10": 6.02, "HSE06+rVV10": 6.32, "rev-vdW-DF2": 5.7, "RPBE": 4.92}, {"member": "monolayer 1H-MoTe₂", "r²SCAN+rVV10": 5.93, "HSE06+rVV10": 6.31, "rev-vdW-DF2": 5.61, "RPBE": 4.86}, {"member": "monolayer 1H-NbS₂", "note": "In rev-vdW-DF2 a minimum away from the opening lies 0.17 eV deeper.", "rev-vdW-DF2": 6.41, "r²SCAN+rVV10": 6.68, "RPBE": 5.77}, {"member": "monolayer 1H-TaS₂", "rev-vdW-DF2": 5.94, "r²SCAN+rVV10": 5.97, "RPBE": 5.31}, {"member": "monolayer 1H-WS₂", "r²SCAN+rVV10": 5.47, "HSE06+rVV10": 5.66, "rev-vdW-DF2": 5.18, "RPBE": 4.37}, {"member": "monolayer 1T-HfSe₂", "note": "In r²SCAN+rVV10 a minimum away from the opening lies 0.1 eV deeper. The finer k-mesh moved r²SCAN+rVV10's barrier from 1.93 to 2.39 eV, so it probably depends on the cell's size too. On that mesh the guest leaves a band partly filled, which at this coverage costs an energy that a lone atom wouldn't pay.", "r²SCAN+rVV10": 4.41, "HSE06+rVV10": 4.46, "rev-vdW-DF2": 4.3, "RPBE": 3.75}, {"member": "monolayer 1T-PtSe₂", "note": "In r²SCAN+rVV10 a minimum with an atom of the sheet out of its place lies 0.14 eV deeper.", "r²SCAN+rVV10": 6.75, "HSE06+rVV10": 6.88, "rev-vdW-DF2": 6.3, "RPBE": 5.41}, {"member": "monolayer 1T-PtS₂", "note": "In its deepest minimum the guest has opened a bond of the sheet, and pushed one Pt 1.6 Å from its site. That minimum still counts, as each atom keeps at least half of its bonds.", "r²SCAN+rVV10": 6.82, "HSE06+rVV10": 6.8, "rev-vdW-DF2": 6.48, "RPBE": 5.77}, {"member": "monolayer 1T-SnS₂", "note": "In r²SCAN+rVV10 a minimum with an atom of the sheet out of its place lies 1.15 eV deeper.", "r²SCAN+rVV10": 6.93, "HSE06+rVV10": 7.01, "rev-vdW-DF2": 6.71, "RPBE": 5.97}, {"member": "monolayer 1T-TiS₂", "r²SCAN+rVV10": 6.09, "HSE06+rVV10": 6.09, "rev-vdW-DF2": 5.91, "RPBE": 5.33}, {"member": "monolayer GaS", "note": "In r²SCAN+rVV10 a minimum with an atom of the sheet out of its place lies 0.94 eV deeper. The finer k-mesh moved r²SCAN+rVV10's binding energy from 3.95 to 4.20 eV, so it probably depends on the cell's size too.", "r²SCAN+rVV10": 4.2, "HSE06+rVV10": 4.15, "rev-vdW-DF2": 3.94, "RPBE": 3.27}, {"member": "monolayer InSe", "note": "In r²SCAN+rVV10 a minimum with an atom of the sheet out of its place lies 1.29 eV deeper. The finer k-mesh moved r²SCAN+rVV10's barrier from 0.68 to 0.81 eV, so it probably depends on the cell's size too.", "r²SCAN+rVV10": 4.16, "HSE06+rVV10": 4.15, "rev-vdW-DF2": 3.92, "RPBE": 3.3}], "agreement": {"margin": 0.1, "all methods": {"on_each_member's_sign": {"agree": 13, "disagree": 0}, "on_each_pair's_order": {"agree": 64, "disagree": 2, "too_close_to_tell": 12}}, "rev-vdW-DF2 against r²SCAN+rVV10": {"on_each_member's_sign": {"agree": 13, "disagree": 0}, "on_each_pair's_order": {"agree": 68, "disagree": 0, "too_close_to_tell": 10}, "mean_difference": -0.26, "mean_absolute_difference_as_percent_of_the_mean_size": 4.5, "mean_absolute_difference_in_changes_between_members_as_percent_of_their_mean_size": 11.2}, "RPBE against r²SCAN+rVV10": {"on_each_member's_sign": {"agree": 13, "disagree": 0}, "on_each_pair's_order": {"agree": 66, "disagree": 0, "too_close_to_tell": 12}, "mean_difference": -0.964, "mean_absolute_difference_as_percent_of_the_mean_size": 16.6, "mean_absolute_difference_in_changes_between_members_as_percent_of_their_mean_size": 20.7}, "HSE06+rVV10 against r²SCAN+rVV10": {"on_each_member's_sign": {"agree": 11, "disagree": 0}, "on_each_pair's_order": {"agree": 48, "disagree": 1, "too_close_to_tell": 6}, "mean_difference": 0.124, "mean_absolute_difference_as_percent_of_the_mean_size": 2.4, "mean_absolute_difference_in_changes_between_members_as_percent_of_their_mean_size": 14.8}}}]}